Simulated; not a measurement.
{"formula": "CrFe2Pd8", "space_group": "C2/m", "property": "orbital make-up of the electronic states", "method": {"name": "r²SCAN, with Löwdin's projections of the states", "program": "our DFT code", "known_error": "In our tests on 61 crystals, our DFT code and VASP agreed within 0.05 eV on a centre and 1 point on a share nine times in ten, but another choice of orbitals often changes a share by 10 to 60% of itself, and typically moves a centre by 0.1 eV, or by 0.3 for an early metal's d and 0.7 for a metal's p."}, "notes": ["Our DFT code projects the states on free atoms' orbitals, made orthogonal by Löwdin's method, and our own script averages over energy, so counts and shares are approximate.", "A shell's centre is the mean energy of the middle 80% of its filled states, over all its element's atoms, and its marks are the means around their 10% and 90% points. Its count includes its share of the bonds, so a formally empty shell has one too.", "Energies are from the Fermi level, and states are counted down to −12 eV, or −17 for Cr 3d. A shell may have gaps between its marks, so its centre is a mean and needn't be a level. Weight in a distant band can pull a mark far out, and the centre too.", "Densities of states are of both spins, and are converged to about 5%, except beside narrow peaks and in dips. Those at the Fermi level are averaged over about 0.1 eV, so beside a steep edge they take in its tail.", "The rest of the states lies in shells that aren't named, such as most elements' outer s, or in no orbital, as between the atoms. Most metals' empty p shells aren't projected on, so their neighbours' counts and shares take in part of that weight.", "The remaining notes are on the crystal's structure and ground state.", "r²SCAN puts the magnetic metals Cr, Fe and Co too low in energy beside many of their compounds, so one that has been made can seem unstable, most of all where that element is among its competing phases.", "r²SCAN can give a metal moments that are too large, or that the real one lacks, and can choose the wrong order."], "values": {"filled_shells": {"Cr 3d": {"electrons_per_atom": 4.8, "centre_eV": -1.86, "lower_mark_eV": -4.3, "upper_mark_eV": -0.4}, "Fe 3d": {"electrons_per_atom": 6.4, "centre_eV": -3.98, "lower_mark_eV": -5.5, "upper_mark_eV": -1.3}, "Pd 4d": {"electrons_per_atom": 9.3, "centre_eV": -2.97, "lower_mark_eV": -5.0, "upper_mark_eV": -1.0}}, "states_at_the_fermi_level_per_eV_per_atom": 0.54, "mean_states_per_eV_per_atom_in_ranges_from_the_fermi_level": {"−1.5 to 0 eV": 1.15, "−0.3 to 0 eV": 0.63, "0 to 0.3 eV": 0.66, "0 to 1.5 eV": 0.76}, "shares_at_the_fermi_level_percent": {"Pd 4d": 42, "Fe 3d": 24, "Cr 3d": 13, "the rest": 21}, "states_at_the_fermi_level_per_eV_per_atom_of_its_element": {"Cr 3d": 0.76, "Fe 3d": 0.7, "Pd 4d": 0.31}}, "structure": {"cell": {"a": 13.769, "b": 3.936, "c": 6.164, "beta": 106.98}, "sites": [["Cr", "2a", 0, 0, 0], ["Fe", "4i", 0.277, 0, 0.349], ["Pd", "4i", 0.0996, 0, 0.4603], ["Pd", "4i", 0.1802, 0, 0.918], ["Pd", "4i", 0.3538, 0, 0.7947], ["Pd", "4i", 0.4557, 0, 0.2673]], "relaxed_in": "r²SCAN", "starting_structure": "a calculated one from the Alexandria database"}, "ground_state": {"method": "r²SCAN", "program": "our DFT code", "energy_above_hull_meV_per_atom": 6, "magnetic_order": "ferrimagnetic"}, "notes_on_the_results": {"notes": ["Within 1.5 eV of the Fermi level the density of states, per eV and atom and averaged over about 0.1 eV, is highest (1.65) at the lower end of that range. Within 1.5 eV of the Fermi level it is lowest (0.45) at the upper end of that range."]}, "run_times": {"this_property": ["Our DFT code, r²SCAN single point with density of states (11 atoms, 600 k-points, 3,179-point k-mesh for the density of states, spin-polarised): 3.2 min on 16 vCPUs (AMD EPYC)."]}}